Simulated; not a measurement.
{"formula": "CaAu2Zn2Ga2", "space_group": "R-3m", "property": "electric field gradients and quadrupole couplings", "method": {"name": "r²SCAN", "program": "dft", "known_error": "These runs use's own PAW data, which differ from the ground state's."}, "notes": ["The gradients are for atoms at rest. Vzz is the tensor's principal value of largest size. A coupling is the size of eQVzz/h, for the isotope's tabulated quadrupole moment Q (Stone, IAEA, INDC(NDS)-0833, 2021).", "Spin–orbit coupling is left out, which can move the gradients at and beside Au. In our tests it moved some heavy elements' by next to nothing, and Bi's in Bi₂Se₃ by over half."], "caution": "Some of these results are doubtful; see the notes after them.", "structure": {"cell": {"a": 4.362, "c": 24.504}, "sites": [["Ca", "3a", 0, 0, 0], ["Au", "6c", 0, 0, 0.2436], ["Zn", "6c", 0, 0, 0.1359], ["Ga", "6c", 0, 0, 0.4121]], "relaxed_in": "r²SCAN", "starting_structure": "a calculated one from the Alexandria database"}, "values": {"sites": {"Ca": {"Vzz_1e21_V_per_m2": -0.01}, "Au": {"Vzz_1e21_V_per_m2": 10.7, "asymmetry": 0.0, "Vzz_axis": "along c (towards a neighbouring Zn)", "isotope": "197Au", "quadrupole_coupling_size_MHz": 142, "highest_NQR_line_MHz": 70.9}, "Zn": {"Vzz_1e21_V_per_m2": -1.05, "asymmetry": 0.0, "isotope": "67Zn", "quadrupole_coupling_size_MHz": 3.11, "highest_NQR_line_MHz": 0.933}, "Ga": {"Vzz_1e21_V_per_m2": 13.4, "asymmetry": 0.0, "isotope": "69Ga", "quadrupole_coupling_size_MHz": 55.6, "highest_NQR_line_MHz": 27.8}}}, "ground_state": {"method": "r²SCAN", "program": "dft", "energy_above_hull_meV_per_atom": 53, "magnetic_order": "none"}, "notes_on_the_results": {"notes": ["By Löwdin's projections in the DFT code, Au's d orbitals hold 9.61 electrons, and dxy + dx²−y² − (dxz + dyz)/2 − dz² is −0.06, with z along the axis of Vzz. These counts move charge from anions to cations, so they compare only between sites with like neighbours, and to about 0.03 electron. A positive imbalance makes Vzz more positive, but uneven p orbitals, which aren't counted, often outweigh it.", "The gradient at Au is less sure than the known error says. Those of linear gold(I) were 11 to 38% too small, and those of square-planar gold(III) up to 1.9 mm/s off, most of all where the measured one is near zero.", "At Ca, Zn and Ga, a coarser mesh of k-points may change the gradient by up to a quarter, or by 0.04 × 10²¹ V/m² where it is small.", "At Ca the asymmetry comes out as 0.00, and 43Ca's coupling and highest NQR line as 0.012 and 0.003 MHz. Only Vzz is given as a value, and it shows only that the gradient is near zero, since in a metal so small a one may be mostly the k-mesh's noise."]}, "run_times": {"this_property": ["r²SCAN single point with electric field gradients (7 atoms, 3,200 k-points): 72 s on 4 vCPUs (Intel Xeon).", "r²SCAN single point with electric field gradients on a coarser k-mesh as a check (7 atoms, 1,728 k-points): 31 s on 4 vCPUs (Intel Xeon).", "r²SCAN single point (7 atoms, 722 k-points): 16 s on 4 vCPUs (AMD EPYC).", "Together these used 7.9 vCPU-minutes."]}}